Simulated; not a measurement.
{"series": "Capture at the levels of Tc_Ga in zinc-blende GaP", "what_changes": "the charge", "about": "These values are gathered from the members' own records, and the series may have further members that aren't given here. A pair of members is compared in the methods that have both. The methods disagree on it if two put it in opposite orders, each by more than any stated margin, and it's otherwise too close to tell if one is within that margin. Signs are counted likewise. A percentage is null where the mean size is within the margin. Agreement between methods doesn't show that they're right.", "quantities": [{"quantity": "the level above the valence band, in eV", "methods_and_checks": ["DFT, in supercells of 120 to 224 sites, with the screened hybrid HSE06, r²SCAN with 1/ε∞ of exact exchange (DD-r²SCAN), the middle-range hybrid HISS and plain r²SCAN. Each has its own band edges and its own curves, along the line between the two charges' minima. A small v is a vacancy. HSE06's levels passed their lab check, missing 55 measured ones, mostly in Si, Ge and GaN, by 0.13 eV on average (10% of the gap), while HISS's and r²SCAN's failed it. HSE06's differences within a host missed by 0.14 eV, nearly their own mean size, its only three in oxides were about 0.4 eV too shallow, and no gate oxide or silicon nitride was checked."], "members": [{"member": "(+1/0)", "HSE06": 0.24, "DD-r²SCAN": 0.3, "HISS": 0.35, "r²SCAN": 0.07}, {"member": "(0/-1)", "HSE06": 1.71, "DD-r²SCAN": 1.73, "HISS": 1.89, "r²SCAN": 1.45}], "agreement": {"margin": 0.03, "all methods": {"on_each_member's_sign": {"agree": 2, "disagree": 0}, "on_each_pair's_order": {"agree": 1, "disagree": 0}}, "DD-r²SCAN against HSE06": {"on_each_member's_sign": {"agree": 2, "disagree": 0}, "on_each_pair's_order": {"agree": 1, "disagree": 0}, "mean_difference": 0.04, "mean_absolute_difference_as_percent_of_the_mean_size": 4.1, "mean_absolute_difference_in_changes_between_members_as_percent_of_their_mean_size": 2.7}, "HISS against HSE06": {"on_each_member's_sign": {"agree": 2, "disagree": 0}, "on_each_pair's_order": {"agree": 1, "disagree": 0}, "mean_difference": 0.145, "mean_absolute_difference_as_percent_of_the_mean_size": 14.9, "mean_absolute_difference_in_changes_between_members_as_percent_of_their_mean_size": 4.8}, "r²SCAN against HSE06": {"on_each_member's_sign": {"agree": 2, "disagree": 0}, "on_each_pair's_order": {"agree": 1, "disagree": 0}, "mean_difference": -0.215, "mean_absolute_difference_as_percent_of_the_mean_size": 22.1, "mean_absolute_difference_in_changes_between_members_as_percent_of_their_mean_size": 6.1}}}, {"quantity": "the mean of the two charges' relaxation energies, in eV", "methods_and_checks": ["DFT, in supercells of 120 to 224 sites, with the screened hybrid HSE06, r²SCAN with 1/ε∞ of exact exchange (DD-r²SCAN), the middle-range hybrid HISS and plain r²SCAN. Each has its own band edges and its own curves, along the line between the two charges' minima. A small v is a vacancy. These missed their lab check: 20 in HSE06, mostly in GaN, were too large by 0.17 eV on average (53% of their mean), as an offset and not a factor, though changes within a host were good to 28%."], "members": [{"member": "(+1/0)", "HSE06": 0.09, "DD-r²SCAN": 0.09, "HISS": 0.1, "r²SCAN": 0.08}, {"member": "(0/-1)", "HSE06": 0.18, "DD-r²SCAN": 0.18, "HISS": 0.2, "r²SCAN": 0.16}], "agreement": {"margin": 0.03, "all methods": {"on_each_member's_sign": {"agree": 2, "disagree": 0}, "on_each_pair's_order": {"agree": 1, "disagree": 0}}, "DD-r²SCAN against HSE06": {"on_each_member's_sign": {"agree": 2, "disagree": 0}, "on_each_pair's_order": {"agree": 1, "disagree": 0}, "mean_difference": 0.0, "mean_absolute_difference_as_percent_of_the_mean_size": 0.0, "mean_absolute_difference_in_changes_between_members_as_percent_of_their_mean_size": 0.0}, "HISS against HSE06": {"on_each_member's_sign": {"agree": 2, "disagree": 0}, "on_each_pair's_order": {"agree": 1, "disagree": 0}, "mean_difference": 0.015, "mean_absolute_difference_as_percent_of_the_mean_size": 11.1, "mean_absolute_difference_in_changes_between_members_as_percent_of_their_mean_size": 11.1}, "r²SCAN against HSE06": {"on_each_member's_sign": {"agree": 2, "disagree": 0}, "on_each_pair's_order": {"agree": 1, "disagree": 0}, "mean_difference": -0.015, "mean_absolute_difference_as_percent_of_the_mean_size": 11.1, "mean_absolute_difference_in_changes_between_members_as_percent_of_their_mean_size": 11.1}}}]}